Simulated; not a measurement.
{"formula": "CaPd6Au6", "space_group": "Immm", "property": "optical response and colour of a metal", "method": {"name": "r²SCAN", "program": "dft", "known_error": "In our tests on 21 metals, its reflectance near 633 nm missed the measured one by 4 percentage points in the median, but by 19 to 28 in copper, TiN and AuAl₂, and in an earlier test by 38 in VN."}, "notes": ["The spectrum is that of independent particles, without local fields or spin–orbit coupling. The free electrons' damping isn't calculated, but taken as 0.1 eV. The transitions between bands are smeared by 0.1 eV, and their lifetimes, which would smooth peaks and dips, are left out.", "A reflectance is a flat surface's at normal incidence, and the colour is that of its mirror reflection in daylight. They and ε are means over polarisations. The film is free-standing and has that mean ε, and the sunlight is AM1.5G. The sphere is far smaller than the wavelength, and a value for a range is a mean over photon energy.", "r²SCAN puts the filled d bands of Au too high, so any transitions from them begin too low, in a true metal by some tenths of an eV.", "The lowest plasmon is taken as the first energy at which ε₁ rises through zero with an ε₂ under 2, or under 5 if that zero is sharp."], "structure": {"cell": {"a": 5.383, "b": 9.192, "c": 9.253}, "sites": [["Ca", "2a", 0, 0, 0], ["Pd", "4h", 0, 0.2669, 0.5], ["Pd", "8k", 0.25, 0.25, 0.25], ["Au", "4g", 0, 0.3369, 0], ["Au", "4i", 0, 0, 0.3458], ["Au", "4j", 0.5, 0, 0.197]], "relaxed_in": "r²SCAN", "starting_structure": "a calculated one from the Alexandria database"}, "values": {"unscreened_plasma_energy_of_free_electrons_eV": 4.76, "least_unscreened_plasma_energy_over_polarisations_eV": 4.7, "polarisation_of_plasmon_and_onset": "none, as they are those of the mean ε", "lowest_plasmon_eV": null, "interband_onset_eV": null, "reflectance_percent": {"450 nm": 50, "550 nm": 54, "633 nm": 57, "650 nm": 58}, "permittivity_at_633_nm": {"ε1": -5.4, "ε2": 15}, "interband_ε2": {"0.5 eV": 89, "0.75 eV": 45, "1 eV": 27, "1.25 eV": 21, "1.5 eV": 17, "2 eV": 15, "3 eV": 10, "5 eV": 5.1}, "plasmonic_quality_−ε1/ε2_at_633_nm": 0.36, "colour_CIELAB": {"L*": 79, "a*": 1, "b*": 4, "C*": 4}, "sunlight_absorbed_by_an_opaque_piece_percent": 36, "daylight_through_a_10_nm_film_percent": 31, "width_of_hyperbolic_range_eV": 0.0, "absorption_of_a_small_sphere_in_water_um2_per_um3": {"400 to 700 nm": 21, "700 to 1350 nm": 5.8}, "mean_interband_ε2_from_800_to_2500_nm": 35}, "ground_state": {"method": "r²SCAN", "program": "dft", "energy_above_hull_meV_per_atom": 41, "magnetic_order": "none"}, "notes_on_the_results": {"notes": ["The free electrons' plasma energy is 4.76 eV (4.9 along a, 4.7 along b and 4.7 along c). The mean ε₁ first rises through zero at 7.35 eV, but with an ε₂ of 2.5 that is too damped to count as a plasmon. With such a loss a zero counts only if its width is under a fifth of its energy, and this one's width is 3.68 eV. The mean ε has no plasmon up to 24 eV.", "The mean ε₂ of the transitions between bands is already over 1 at 0.3 eV, the lowest energy that is looked at, so no onset is given.", "The absorption of a small sphere of it in water has no strong, clear peak between 0.5 and 5 eV, but rises to 98 μm² per μm³ by 5 eV. The sphere's plasmon needs ε₁ near −3.5 and a small ε₂.", "From 7.27 eV to 7.38 eV, ε₁ is negative for one polarisation and positive for another. But to count as hyperbolic it has to be larger in size than ε₂ in both, and no such range is 0.05 eV wide. Within that stretch it comes nearest at 7.36 eV, where ε is 0.06 + 2.4i along a, −0.06 + 2.2i along b and 0.06 + 2.8i along c."]}, "run_times": {"this_property": ["r²SCAN single point with independent-particle optics (13 atoms, 256 k-points, 128-point k-mesh for the optics, 221 bands, k·p interpolation between the k-points): 7.7 min on 4 vCPUs (Intel Xeon)."]}}